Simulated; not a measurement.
{"formula": "SrAg10Al2", "space_group": "Fmmm", "property": "Bader charges", "method": {"name": "r²SCAN, with Bader's analysis of the density", "program": "our DFT code", "known_error": "In our tests on over 100 crystals, our DFT code's and VASP's mean charges of an element differed by 0.01 e in the median, and by about 0.3 e at most, in perchlorates, where our DFT code's match a calculation with all the electrons."}, "notes": ["Sites are numbered by element in the order of the structure's list, and are given only where an element's atoms differ by 0.05 e or more.", "A Bader charge is not an oxidation state: in a salt it's usually smaller, and in an alloy it also counts how the atoms share the space.", "Our own script averages the atoms' charges, and gives any maximum of the density on a bond between two like atoms of a non-metal or metalloid to those atoms.", "Electrons between the atoms, as in an electride, count as an atom's unless the density has a maximum there."], "values": {"mean_charges_e": {"Sr": 1.42, "Ag": -0.33, "Al": 0.93}, "charges_of_unlike_sites_e": {"Ag1": -0.17, "Ag2": -0.47, "Ag3": -0.27}, "mean_basin_volumes_Å3": {"Sr": 18.9, "Ag": 20.1, "Al": 12.1}}, "structure": {"cell": {"a": 5.415, "b": 13.112, "c": 13.767}, "sites": [["Sr", "4a", 0, 0, 0], ["Ag", "8e", 0.25, 0.25, 0], ["Ag", "16m", 0, 0.1098, 0.3838], ["Ag", "16m", 0, 0.1725, 0.1771], ["Al", "8d", 0.25, 0, 0.25]], "relaxed_in": "r²SCAN", "starting_structure": "a calculated one from the Alexandria database"}, "ground_state": {"method": "r²SCAN", "program": "our DFT code", "energy_above_hull_meV_per_atom": 17, "magnetic_order": "none"}, "run_times": {"this_property": ["Our DFT code, r²SCAN single point with Bader charges (13 atoms, 384 k-points): 16 s on 16 vCPUs (AMD EPYC)."]}}